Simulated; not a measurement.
{"property": "migration barrier of a dopant or an impurity", "host": "GaAs", "host_structure": "zinc-blende", "guest": "Zn", "defect": "interstitial Zn", "charge": 2, "unpaired_electrons": 0, "choice_of_charge": "A rough first look in r²SCAN tried the charges +2 and 0. This one was taken as the lowest of those over part of the gap. It needn't be the stable one at a given Fermi level.", "definition": "The highest point of the lowest path that was found on which the guest can travel without end in at least one direction, counted from the defect's lowest form (a form is a relaxed local minimum), at a fixed charge and spin. As for diffusion in equilibrium, the path needn't pass through that form, though a guest that starts there has to get out of it first. The guest may take a host atom's site while that atom stays beside it (within 3.3 Å for the lowest form, unless the path has a lower one, and about 4.7 Å on the way, or 0.3 Å more in the larger cell). It leaves out the energy to form the defect, and any trapping at others.", "method": "Plane-wave PAW DFT in our DFT code, on the host's r²SCAN lattice, with the supercell fixed and all atoms free. Forms were relaxed from many starts and joined by climbing-image elastic bands, in r²SCAN at 420 eV, in 64 sites with 2×2×2 k-points. The search then went on from its low forms and hops in 216 sites with one mean-value k-point. In all it took 39 relaxations and 11 bands in r²SCAN. r²SCAN's barrier is from single points on the deciding structures, at 520 eV with 2×2×2 k-points. HSE06's adds to each of those the change from r²SCAN to HSE06 in the 64-site cell, where both relaxed the forms and the bands. HSE06 had no search of its own. The barrier has no spin polarisation. Single points at 420 eV, with the searches' k-points, then tested the lowest form and the highest saddle against r²SCAN's triplet and, if that lay under 2.5 eV above, against a start with opposite spins. Warnings about magnetism can come from those. A charged cell has a uniform background, and no correction, which would nearly cancel in a barrier. There is no zero-point, thermal, spin–orbit or added dispersion term.", "known_errors": "Against measured barriers of interstitials, r²SCAN missed 13 in covalent semiconductors, mostly silicon, by 0.11 eV on average (at worst 0.75 too low); 5 of H, Li and He in TiO₂, SnO₂ and In₂O₃ by 0.42 eV on average (at worst 1.15 too low); and 10 loosely measured ones, most in nitrides, by 0.43 eV on average (at worst 1.15 too low). HSE06 did about as well. None was of a halogen or in HfO₂, ZrO₂ or Al₂O₃, and a measured barrier can include trapping or be along a harder direction. The search can miss a lower form or path. A second one, with other random starts and twice the effort, moved 3 of 97 barriers by over 0.1 eV. VASP, on the same structures, came within 0.02 eV of 18 r²SCAN barriers of closed-shell defects in hosts with a gap, on average, and 0.11 at worst.", "migration_barrier_eV": {"r2SCAN": 0.44, "HSE06": 0.48}, "r2SCAN_barrier_is_for_travel": "in all three dimensions", "directions": {"about": "These are r²SCAN's as relaxed, and those by extent count from form A. Directions and planes are in the conventional cell, and stand for their equivalents, which together may span more dimensions than one path does. All but the lowest had a lighter search, and so are upper bounds.", "r2SCAN_barriers_by_extent_of_travel_eV": {"in all three dimensions": 0.44}}, "path": {"about": "Structures and energies here are r²SCAN's as relaxed, before the final single points, and energies count from form A. A letter stands for all of a form's copies by symmetry, and a hop may be taken either way. Up to five of the lowest forms are listed, with those on the path. Other atoms than those named may lie well off their sites.", "forms": {"A": {"r2SCAN_energy_eV": 0.0, "is": "Zn between the sites. Nearest to the guest are 4 As at 2.51 Å and 6 Ga at 2.93 to 2.94 Å."}, "B": {"r2SCAN_energy_eV": 0.4, "is": "Zn between the sites. Nearest to the guest are 4 Ga at 2.61 to 2.62 Å and 6 As at 2.83 to 2.85 Å."}}, "hops": [{"hop": 1, "between": ["A", "A"], "largest_moves": "Zn by 4.0 Å", "r2SCAN_energies_along_it_eV": [0.0, 0.19, 0.36, 0.44, 0.41, 0.44, 0.42, 0.33, 0.13, 0.0], "is_the_highest": true}], "a_sequence_of_hops_that_repeats": [1], "at_the_highest_saddle": "Nearest to the guest are 3 Ga at 2.55 Å, 3 As at 2.57 Å and 1 Ga at 3.05 Å."}, "r2SCAN_as_relaxed_by_sites_in_the_supercell_eV": {"64": 0.42, "216": 0.44, "64, for the larger cell's form and saddle": 0.42}, "structures": {"about": "The cells are the host's r²SCAN ones. The atoms are those within 4.5 Å of the guest, in Å from it, as r²SCAN relaxed them. The saddle needn't lie beside the lowest form.", "space_group": "F-43m (216)", "conventional_cell_ang": [[5.667, 0.0, 0.0], [0.0, 5.667, 0.0], [0.0, 0.0, 5.667]], "supercell_ang": [[0.0, 0.0, 17.001], [17.001, 0.0, 0.0], [0.0, 17.001, 0.0]], "lowest_form": ["Zn 0.00 0.00 0.00", "As 1.45 1.45 1.44", "As -1.45 1.45 -1.45", "As -1.45 -1.45 1.45", "As 1.45 -1.45 -1.45", "Ga 0.00 0.00 2.93", "Ga 0.00 -2.93 0.00", "Ga -2.93 0.00 0.00", "Ga 0.00 2.94 0.00", "Ga 2.94 0.00 0.00", "Ga 0.00 0.00 -2.94"], "highest_saddle": ["Zn 0.00 0.00 0.00", "Ga 1.17 -1.95 1.17", "Ga -1.95 1.17 1.17", "Ga 1.17 1.17 -1.95", "As -0.35 2.52 -0.35", "As 2.52 -0.35 -0.35", "As -0.36 -0.36 2.52", "Ga -1.76 -1.76 -1.76", "As -0.33 -0.33 -3.20", "As -0.34 -3.20 -0.33", "As -3.20 -0.34 -0.33", "Ga 1.10 1.10 3.92", "Ga 3.92 1.10 1.10", "Ga 1.10 3.92 1.10", "As 2.50 2.50 2.50"]}, "warnings_in_any_run_including_those_set_aside": {"cutoff_below_recommended": "The cutoff of 420 eV is below the recommended 500 eV.", "neb_end_point": "The last end point is at least 0.381 eV higher than another geometry on the same side of the energy maximum, so the barrier from this end point is underestimated.", "lost_moment": "An atom or the cell lost its initial magnetic moment."}, "run_times": ["a first look at one charge, with several r²SCAN relaxations side by side, in our DFT code (65 atoms): 521 s on 16 vCPUs (AMD EPYC).", "a stretch of the search, which is many r²SCAN relaxations and elastic bands, in our DFT code, 2 runs (65 atoms): 544 to 3,749 s each on 16 vCPUs (AMD EPYC).", "r²SCAN single point, in our DFT code, 2 runs (65 atoms): 73 to 92 s each on 16 vCPUs (AMD EPYC).", "a stretch of the search, which is many r²SCAN relaxations and elastic bands, in our DFT code (217 atoms): 2,351 s on 32 vCPUs (AMD EPYC).", "r²SCAN single point, at the higher cutoff and on the finer mesh, in our DFT code, 2 runs (217 atoms): 479 to 489 s each on 16 vCPUs (AMD EPYC).", "relaxations in r²SCAN and then in HSE06, in our DFT code (65 atoms): 281 s on 16 vCPUs (AMD EPYC).", "elastic bands in r²SCAN and then in HSE06, with their ends' relaxations, in our DFT code (65 atoms): 2,391 s on 16 vCPUs (AMD EPYC).", "HSE06 single point, in our DFT code (65 atoms): 324 s on 16 vCPUs (AMD EPYC).", "r²SCAN single points that test a closed shell against spin-polarised states, in our DFT code (217 atoms): 761 s on 32 vCPUs (AMD EPYC).", "r²SCAN and HSE06 single points that test a closed shell against spin-polarised states, in our DFT code, 2 runs (65 atoms): 1,788 to 1,898 s each on 16 vCPUs (AMD EPYC)."]}